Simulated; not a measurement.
{"formula": "Na2Pd(SeO3)2", "space_group": "C2/m", "property": "effective masses", "method": {"name": "r²SCAN without spin–orbit coupling or phonons, as the bare bands' conductivity masses, averaged over each edge's carriers at 300 K", "program": "The DFT code and BoltzTraP2 26.3.1"}, "notes": ["A carrier's mass is the harmonic mean over directions.", "The distance to the next band is the least at one k-point, among the states within 0.1 eV of the edge.", "Values are capped at 50 mₑ. A heavier mass is only rough, and the interpolation's noise can make it far too light.", "Coordinates of k are in the reciprocal axes of the conventional cell.", "The remaining notes are on the crystal's structure and ground state.", "In our tests on compounds of Rh, Ir, Pd, Pt or Au with oxygen or a halogen, the gap in r²SCAN was typically 30 to 50% narrower than HSE06's, which may itself be too wide."], "caution": "Some of these results are doubtful; see the notes after them.", "structure": {"cell": {"a": 11.26, "b": 5.368, "c": 6.732, "beta": 121.18}, "sites": [["Na", "4i", 0.3539, 0, 0.214], ["Pd", "2a", 0, 0, 0], ["Se", "4i", 0.3003, 0, 0.7011], ["O", "4i", 0.41, 0, 0.6076], ["O", "8j", 0.1539, 0.2544, 0.1049]], "relaxed_in": "r²SCAN", "starting_structure": "a calculated one from the Alexandria database"}, "values": {"electron_mass_mₑ": 2.8, "electron_masses_by_direction_mₑ": {"along b": 1.2, "normal to the ab plane": 5.0, "along a": 12}, "electron_density_of_states_mass_mₑ": 5.0, "effective_density_of_conduction_states_at_300_K_per_cm3": 2.8e+20, "conduction_bottom_at": "near k = (0.01, 0.43, 0.5)", "distance_to_the_next_conduction_band_eV": 1.97, "hole_mass_mₑ": 9.9, "hole_masses_by_direction_mₑ": {"along b": 3.4, "at 4° from the normal to the bc plane": "over 50", "at 4° from c": "over 50"}, "hole_density_of_states_mass_mₑ": 20, "effective_density_of_valence_states_at_300_K_per_cm3": 2.2e+21, "valence_top_at": "zone-boundary point k = (0.5, 0.5, 0)", "distance_to_the_next_valence_band_eV": 0.12}, "ground_state": {"method": "r²SCAN", "program": "dft", "energy_above_hull_meV_per_atom": 4, "magnetic_order": "none"}, "notes_on_the_results": {"notes": ["The valence band comes within 0.02 eV of its top at a point near k = (0.01, 0.43, 0.5) too.", "Holes, whose edge lies at the zone-boundary point k = (0.5, 0.5, 0): 3.43 mₑ along b, 110 at 4° from the normal to the bc plane and 320 at 4° from c, with a harmonic mean of 9.87. Their band comes within 0.02 eV of that edge at a point near k = (0.01, 0.43, 0.5), where the gap counts as direct. Their density-of-states mass, with all bands and valleys, is 20.0 mₑ. At the edge's own wavevector, the next band lies 0.23 eV lower. Among the states within 0.1 eV of the edge, that vertical distance falls to about 0.12 eV.", "The gap of these bands, 1.94 eV, is well under HSE06's with spin–orbit coupling, 3.46, so their edges may be other states than the real ones, or have other shapes."], "on_the_method": {"known_error": "We have no test on bands as narrow as its holes', whose masses depend strongly on the functional, and whose real carriers often hop as small polarons."}}, "run_times": {"this_property": ["r²SCAN single point with band energies, 2 runs (11 atoms, 60 k-points): 5 s (bands at 2 k-points) and 12 s (bands at 95 k-points) on 4 vCPUs (AMD EPYC).", "r²SCAN single point with band energies, 4 runs (11 atoms, 60 k-points): from 8 s (bands at 261 k-points) to 13 s (bands at 320 k-points) on 16 vCPUs, summing to 45 s.", "BoltzTraP2, band interpolation and Boltzmann transport (11 atoms, 5 bands, 608 irreducible k-points): 9 s on 4 vCPUs (AMD EPYC).", "Together these used 14 vCPU-minutes."]}}